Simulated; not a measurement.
{"material": "amorphous Nb₀.₉Ti₀.₁O₂.₄₅ on SiGe", "family": "amorphous insulators on silicon, germanium and other cubic channels", "design": {"channel": "SiGe", "host": "Nb", "guest": "Ti", "share": 0.1, "nitrogen": 0}, "what": "one periodic stack of amorphous Nb₀.₉Ti₀.₁O₂.₄₅ and SiGe(001), with two interfaces", "formula": "Nb30Ti3Ge44O97Si44", "method": "A stack is periodic, with two abrupt interfaces on SiGe(001), and has no native oxide, interlayer, hydrogen or fixed charge. The insulator has just enough extra anions to take the electrons of the faces' cut bonds. The channel is an unstrained, ordered cell of eight atoms, and not a random alloy. The insulator was melted and quenched between the faces by the learned potential PET-MAD, with every mass set to 25 u, under restraints that keep the channel whole, its back bonds free of anions, the anions apart and the film unpolarised. Then r²SCAN relaxed it for up to about eight steps at one k-point, with the channel's inner planes held, and lined up the two sides by the potentials at their atoms. The insulator's edges are medians over 6 cells of the glass alone, which PET-MAD quenched and r²SCAN relaxed. They are from PBE0 with 1/ε∞ of exact exchange, in one snapshot of PET-MAD's zero-point and 300 K vibrations. The channel's edges are HSE06's at r²SCAN's lattice, with the valence edge raised as spin–orbit coupling raises r²SCAN's. The code is our DFT code, but for the channel's lattice and spin–orbit shift and the glass's ε∞, which are VASP's.", "check_against_measurements": {"summary": "This method failed its check, against internal photoemission from one group on 12 channels and photoemission from seven groups on silicon. Between channels, a change in the insulator's conduction edge over the channel's valence edge was 0.68 eV off (root mean square), where 0.5 was allowed and predicting no change gives 0.70. A change of insulator was 0.69 eV off for electrons, against 0.64, and 0.87 for holes, against 0.92. Without silica, both were about twice as far off as predicting no change. Against internal photoemission, the conduction edges of insulators other than silica lay 0.5 eV too low on silicon, on average, and 0.5 eV too high on germanium. Barriers for holes were 0.7 eV too high on average, and Al₂O₃'s and HfO₂'s on silicon 0.9 to 2.3 eV too high. Nine of the alloy channels weren't compared, SiGe among them. The channel's gap, which the barrier for electrons subtracts, is unchecked, as are the density, the permittivity and the bonds.", "properties": {}}, "caveats": ["The potential feels no long-range field, and it sets where the ions near the interface end up, and so the interface's dipole. Melting eight pairs again in r²SCAN moved their mean barriers by up to 0.7 eV, and the standard errors leave that out.", "A stack has a gap if r²SCAN gives it over 0.3 eV at its one k-point. The others are averaged in, and the mean is unsound if they are the majority.", "By our own rule, a cell is partly crystallised if its cations' strongest Bragg peak is over half a perfect crystal's. Glassy ones have 0.15 to 0.4 of it, and some lie between.", "The hybrid's gaps of these glasses can miss those of real films by about 2 eV either way. Silica's is 9.9 eV against a measured 8.9 (Afanas'ev and Stesmans, 2000)."], "this_stack": {"electron_barrier_ev": 0.211, "hole_barrier_ev": 4.314, "r2scan_gap_at_one_k_point_ev": 0.01}, "mean_of_all_stacks": {"electron_barrier_ev": 0.386, "hole_barrier_ev": 4.137, "percent_with_a_gap": 60.0}, "partly_crystallised": false, "strongest_bragg_peak_of_the_cations": 0.289, "mean_atom_of_the_channel_faces": {"bonds_to_insulator_anions": 2.188, "bonds_to_insulator_cations": 0.0, "bonds_along_the_face": 0.0, "share_with_under_four_bonds": 0.0}, "largest_force_left_ev_angstrom": 0.072, "quench_ps": 13.8, "structure_from_learned_potential": {"lattice_angstrom": [[11.106, 0.0, 0.0], [0.0, 11.106, 0.0], [0.0, 0.0, 36.011]], "sites_fractional": [["Si", 0.9738, 0.9675, 0.3827], ["Ge", 0.282, 0.274, 0.3845], ["Si", 0.0259, 0.5296, 0.3887], ["Ge", 0.2217, 0.7425, 0.3801], ["Si", 0.5322, 0.9991, 0.4009], ["Ge", 0.7175, 0.2247, 0.388], ["Si", 0.472, 0.4954, 0.3912], ["Ge", 0.7619, 0.7689, 0.3834], ["Si", 0.1227, 0.3806, 0.3502], ["Ge", 0.3957, 0.1155, 0.3494], ["Si", 0.1099, 0.8758, 0.3416], ["Ge", 0.3774, 0.6266, 0.3473], ["Si", 0.6086, 0.3784, 0.3512], ["Ge", 0.876, 0.1265, 0.3495], ["Si", 0.6146, 0.8848, 0.348], ["Ge", 0.8797, 0.6215, 0.3483], ["Si", 0.0037, 0.2519, 0.3108], ["Ge", 0.2496, 0.0058, 0.3096], ["Si", 0.9962, 0.7437, 0.3065], ["Ge", 0.2462, 0.5009, 0.3091], ["Si", 0.5017, 0.2508, 0.3088], ["Ge", 0.7462, 0.0034, 0.3092], ["Si", 0.5028, 0.7519, 0.3095], ["Ge", 0.7439, 0.4964, 0.3113], ["Si", 0.1223, 0.125, 0.2699], ["Ge", 0.3778, 0.375, 0.2699], ["Si", 0.1223, 0.625, 0.2699], ["Ge", 0.3778, 0.875, 0.2699], ["Si", 0.6223, 0.125, 0.2699], ["Ge", 0.8778, 0.375, 0.2699], ["Si", 0.6223, 0.625, 0.2699], ["Ge", 0.8778, 0.875, 0.2699], ["Si", 0.0027, 0.0, 0.2313], ["Ge", 0.2472, 0.25, 0.2313], ["Si", 0.0027, 0.5, 0.2313], ["Ge", 0.2472, 0.75, 0.2313], ["Si", 0.5027, 0.0, 0.2313], ["Ge", 0.7472, 0.25, 0.2313], ["Si", 0.5027, 0.5, 0.2313], ["Ge", 0.7472, 0.75, 0.2313], ["Si", 0.1223, 0.375, 0.1928], ["Ge", 0.3778, 0.125, 0.1928], ["Si", 0.1223, 0.875, 0.1928], ["Ge", 0.3778, 0.625, 0.1928], ["Si", 0.6223, 0.375, 0.1928], ["Ge", 0.8778, 0.125, 0.1928], ["Si", 0.6223, 0.875, 0.1928], ["Ge", 0.8778, 0.625, 0.1928], ["Si", 0.0027, 0.25, 0.1542], ["Ge", 0.2472, 0.0, 0.1542], ["Si", 0.0027, 0.75, 0.1542], ["Ge", 0.2472, 0.5, 0.1542], ["Si", 0.5027, 0.25, 0.1542], ["Ge", 0.7472, 0.0, 0.1542], ["Si", 0.5027, 0.75, 0.1542], ["Ge", 0.7472, 0.5, 0.1542], ["Si", 0.1223, 0.125, 0.1157], ["Ge", 0.3778, 0.375, 0.1157], ["Si", 0.1223, 0.625, 0.1157], ["Ge", 0.3778, 0.875, 0.1157], ["Si", 0.6223, 0.125, 0.1157], ["Ge", 0.8778, 0.375, 0.1157], ["Si", 0.6223, 0.625, 0.1157], ["Ge", 0.8778, 0.875, 0.1157], ["Si", 0.0011, 0.0029, 0.0776], ["Ge", 0.2444, 0.2569, 0.0761], ["Si", 0.001, 0.4998, 0.0762], ["Ge", 0.2547, 0.744, 0.0777], ["Si", 0.5016, 0.0003, 0.0772], ["Ge", 0.7505, 0.2508, 0.0769], ["Si", 0.4997, 0.501, 0.0772], ["Ge", 0.75, 0.7453, 0.0762], ["Si", 0.1075, 0.3696, 0.037], ["Ge", 0.388, 0.1391, 0.0392], ["Si", 0.1248, 0.8725, 0.0432], ["Ge", 0.3893, 0.6313, 0.0363], ["Si", 0.6206, 0.3757, 0.0396], ["Ge", 0.8913, 0.1383, 0.0376], ["Si", 0.6105, 0.8608, 0.0406], ["Ge", 0.8856, 0.6284, 0.0346], ["Si", 0.0293, 0.2101, 0.985], ["Ge", 0.2439, 0.0137, 0.0089], ["Si", 0.0319, 0.7459, 0.9991], ["Ge", 0.2245, 0.5226, 0.0034], ["Si", 0.5357, 0.2327, 0.9983], ["Ge", 0.7322, 0.0112, 0.0104], ["Si", 0.5365, 0.7323, 0.9876], ["Ge", 0.7315, 0.5098, 0.9986], ["O", 0.379, 0.8169, 0.6237], ["O", 0.6281, 0.1211, 0.9914], ["Nb", 0.1453, 0.5706, 0.7594], ["O", 0.6248, 0.212, 0.8239], ["Nb", 0.0623, 0.8396, 0.718], ["Nb", 0.6493, 0.948, 0.922], ["O", 0.0816, 0.9646, 0.9064], ["O", 0.7858, 0.3092, 0.8791], ["O", 0.3237, 0.2908, 0.766], ["O", 0.4393, 0.0836, 0.7856], ["Nb", 0.2184, 0.0662, 0.6635], ["Nb", 0.0138, 0.8211, 0.805], ["O", 0.7261, 0.7641, 0.6756], ["Nb", 0.659, 0.326, 0.9214], ["O", 0.1963, 0.4878, 0.809], ["O", 0.103, 0.6762, 0.7165], ["Nb", 0.7746, 0.6053, 0.6869], ["O", 0.0678, 0.9578, 0.8288], ["O", 0.4167, 0.6109, 0.827], ["Nb", 0.9406, 0.9735, 0.9359], ["O", 0.2614, 0.4764, 0.8872], ["O", 0.8982, 0.3837, 0.5018], ["Ti", 0.5649, 0.7182, 0.4502], ["O", 0.0007, 0.1727, 0.7329], ["O", 0.6637, 0.1436, 0.9075], ["O", 0.6675, 0.9714, 0.8476], ["O", 0.1764, 0.8397, 0.7714], ["O", 0.3959, 0.7635, 0.4744], ["O", 0.0963, 0.1401, 0.6322], ["Nb", 0.9983, 0.2977, 0.5384], ["Nb", 0.9126, 0.3348, 0.4508], ["O", 0.7536, 0.6188, 0.8586], ["O", 0.5954, 0.7513, 0.8112], ["O", 0.5587, 0.5939, 0.75], ["O", 0.7618, 0.2967, 0.432], ["O", 0.6623, 0.7969, 0.8981], ["O", 0.877, 0.9653, 0.6192], ["O", 0.8993, 0.4283, 0.8291], ["Nb", 0.7248, 0.1285, 0.8558], ["O", 0.6373, 0.0991, 0.4075], ["O", 0.9425, 0.1276, 0.9555], ["O", 0.8811, 0.1435, 0.836], ["Nb", 0.2986, 0.9549, 0.7846], ["O", 0.8568, 0.8136, 0.8258], ["Nb", 0.1948, 0.3535, 0.9239], ["O", 0.9033, 0.2861, 0.6657], ["O", 0.9617, 0.4787, 0.4268], ["O", 0.5313, 0.2938, 0.9564], ["O", 0.1241, 0.6419, 0.9856], ["O", 0.5539, 0.3231, 0.7514], ["O", 0.5298, 0.8736, 0.4281], ["O", 0.6554, 0.4889, 0.6902], ["O", 0.4214, 0.8437, 0.7658], ["O", 0.5118, 0.5763, 0.4264], ["O", 0.1247, 0.431, 0.6407], ["O", 0.0578, 0.3203, 0.9569], ["Ti", 0.3956, 0.8617, 0.9384], ["Nb", 0.4568, 0.6841, 0.7795], ["O", 0.0778, 0.3062, 0.8792], ["O", 0.1072, 0.7469, 0.8506], ["O", 0.8282, 0.9747, 0.8978], ["Ti", 0.2473, 0.8724, 0.5825], ["O", 0.3303, 0.7719, 0.5496], ["Nb", 0.1721, 0.2451, 0.7486], ["O", 0.748, 0.4146, 0.9558], ["O", 0.9838, 0.14, 0.5644], ["O", 0.084, 0.2611, 0.7992], ["O", 0.0511, 0.0104, 0.4187], ["O", 0.3775, 0.3912, 0.4029], ["Nb", 0.3504, 0.9206, 0.4545], ["O", 0.1148, 0.4167, 0.7408], ["O", 0.9382, 0.3805, 0.5839], ["Nb", 0.6647, 0.4513, 0.7457], ["O", 0.6369, 0.6283, 0.9811], ["O", 0.2679, 0.4488, 0.9623], ["O", 0.8927, 0.5523, 0.6536], ["O", 0.9429, 0.857, 0.6828], ["Nb", 0.3217, 0.4768, 0.8404], ["O", 0.2925, 0.8159, 0.9011], ["O", 1.0, 0.2382, 0.4193], ["O", 0.2309, 0.2248, 0.4298], ["O", 0.2159, 0.0117, 0.4742], ["O", 0.345, 0.998, 0.5801], ["O", 0.3062, 0.9469, 0.969], ["O", 0.7875, 0.0566, 0.6958], ["O", 0.8741, 0.8748, 0.3984], ["O", 0.9825, 0.8334, 0.9657], ["O", 0.4899, 0.976, 0.9103], ["Nb", 0.8648, 0.2065, 0.7092], ["O", 0.14, 0.1179, 0.9899], ["O", 0.5528, 0.881, 0.5707], ["O", 0.0117, 0.1976, 0.4871], ["O", 0.7848, 0.3196, 0.738], ["O", 0.6026, 0.4344, 0.8868], ["O", 0.4108, 0.0483, 0.4235], ["Nb", 0.4719, 0.242, 0.7911], ["O", 0.2849, 0.2293, 0.9216], ["Nb", 0.0273, 0.021, 0.5983], ["Nb", 0.7392, 0.4597, 0.8477], ["O", 0.6725, 0.4601, 0.8006], ["O", 0.3022, 0.9415, 0.8357], ["O", 0.4106, 0.333, 0.8326], ["O", 0.6287, 0.9578, 0.6429], ["O", 0.9549, 0.8758, 0.7572], ["O", 0.214, 0.1964, 0.699], ["O", 0.4146, 0.7134, 0.9623], ["O", 0.1815, 0.95, 0.7014], ["O", 0.2089, 0.0841, 0.7672], ["Nb", 0.9748, 0.4101, 0.6338], ["O", 0.143, 0.3468, 0.5374], ["O", 0.4467, 0.9662, 0.5013], ["O", 0.3774, 0.0573, 0.6498], ["O", 0.1229, 0.6317, 0.4007], ["O", 0.1593, 0.9293, 0.6278], ["O", 0.808, 0.5755, 0.7355], ["Nb", 0.4735, 0.941, 0.6145], ["O", 0.3117, 0.6192, 0.7592], ["O", 0.7101, 0.7174, 0.4273], ["O", 0.0992, 0.92, 0.5623], ["O", 0.7728, 0.9584, 0.964], ["O", 0.0297, 0.6478, 0.7874], ["O", 0.6005, 0.7333, 0.5006], ["Nb", 0.4744, 0.8235, 0.5248], ["Nb", 0.7044, 0.7916, 0.8463], ["Nb", 0.9854, 0.284, 0.8385], ["O", 0.5678, 0.8601, 0.9628], ["Nb", 0.7835, 0.9258, 0.6616], ["O", 0.2652, 0.8361, 0.4175], ["Nb", 0.1761, 0.8814, 0.8697], ["Nb", 0.1147, 0.1278, 0.4506]]}, "structure_after_r2scan": {"lattice_angstrom": [[11.106, 0.0, 0.0], [0.0, 11.106, 0.0], [0.0, 0.0, 36.011]], "sites_fractional": [["Si", 0.9795, 0.9643, 0.3817], ["Ge", 0.2867, 0.2717, 0.3836], ["Si", 0.0301, 0.5243, 0.3869], ["Ge", 0.2261, 0.7361, 0.3793], ["Si", 0.5424, 0.9882, 0.3989], ["Ge", 0.7242, 0.2186, 0.387], ["Si", 0.4781, 0.4893, 0.3894], ["Ge", 0.7691, 0.7666, 0.3819], ["Si", 0.1264, 0.3753, 0.3494], ["Ge", 0.3941, 0.116, 0.3477], ["Si", 0.1155, 0.8712, 0.3417], ["Ge", 0.3814, 0.6235, 0.3471], ["Si", 0.615, 0.3728, 0.3513], ["Ge", 0.8823, 0.1249, 0.3493], ["Si", 0.6196, 0.879, 0.3467], ["Ge", 0.8833, 0.6183, 0.3471], ["Si", 0.0046, 0.2513, 0.31], ["Ge", 0.25, 0.0038, 0.3089], ["Si", 0.9976, 0.7441, 0.3061], ["Ge", 0.2472, 0.4999, 0.3088], ["Si", 0.5029, 0.2502, 0.3086], ["Ge", 0.7484, 0.0034, 0.309], ["Si", 0.5026, 0.7506, 0.3087], ["Ge", 0.7446, 0.4946, 0.3106], ["Si", 0.1223, 0.125, 0.2699], ["Ge", 0.3778, 0.375, 0.2699], ["Si", 0.1223, 0.625, 0.2699], ["Ge", 0.3778, 0.875, 0.2699], ["Si", 0.6223, 0.125, 0.2699], ["Ge", 0.8778, 0.375, 0.2699], ["Si", 0.6223, 0.625, 0.2699], ["Ge", 0.8778, 0.875, 0.2699], ["Si", 0.0027, 0.0, 0.2313], ["Ge", 0.2472, 0.25, 0.2313], ["Si", 0.0027, 0.5, 0.2313], ["Ge", 0.2472, 0.75, 0.2313], ["Si", 0.5027, 0.0, 0.2313], ["Ge", 0.7472, 0.25, 0.2313], ["Si", 0.5027, 0.5, 0.2313], ["Ge", 0.7472, 0.75, 0.2313], ["Si", 0.1223, 0.375, 0.1928], ["Ge", 0.3778, 0.125, 0.1928], ["Si", 0.1223, 0.875, 0.1928], ["Ge", 0.3778, 0.625, 0.1928], ["Si", 0.6223, 0.375, 0.1928], ["Ge", 0.8778, 0.125, 0.1928], ["Si", 0.6223, 0.875, 0.1928], ["Ge", 0.8778, 0.625, 0.1928], ["Si", 0.0027, 0.25, 0.1542], ["Ge", 0.2472, 0.0, 0.1542], ["Si", 0.0027, 0.75, 0.1542], ["Ge", 0.2472, 0.5, 0.1542], ["Si", 0.5027, 0.25, 0.1542], ["Ge", 0.7472, 0.0, 0.1542], ["Si", 0.5027, 0.75, 0.1542], ["Ge", 0.7472, 0.5, 0.1542], ["Si", 0.1223, 0.125, 0.1157], ["Ge", 0.3778, 0.375, 0.1157], ["Si", 0.1223, 0.625, 0.1157], ["Ge", 0.3778, 0.875, 0.1157], ["Si", 0.6223, 0.125, 0.1157], ["Ge", 0.8778, 0.375, 0.1157], ["Si", 0.6223, 0.625, 0.1157], ["Ge", 0.8778, 0.875, 0.1157], ["Si", 0.0009, 0.0023, 0.0773], ["Ge", 0.2459, 0.2552, 0.076], ["Si", 0.9994, 0.4995, 0.0759], ["Ge", 0.2537, 0.745, 0.0774], ["Si", 0.5031, 0.9997, 0.0778], ["Ge", 0.7519, 0.2503, 0.0764], ["Si", 0.4985, 0.5001, 0.0772], ["Ge", 0.7487, 0.7458, 0.0764], ["Si", 0.1073, 0.3684, 0.0369], ["Ge", 0.3899, 0.1341, 0.0388], ["Si", 0.1227, 0.8712, 0.0419], ["Ge", 0.3863, 0.6278, 0.0362], ["Si", 0.6188, 0.3729, 0.0393], ["Ge", 0.8906, 0.136, 0.0361], ["Si", 0.6096, 0.8613, 0.0405], ["Ge", 0.8807, 0.6268, 0.034], ["Si", 0.0367, 0.2143, 0.9887], ["Ge", 0.2441, 0.0115, 0.0083], ["Si", 0.0303, 0.739, 0.9994], ["Ge", 0.2236, 0.5185, 0.0044], ["Si", 0.5371, 0.2272, 0.9981], ["Ge", 0.7323, 0.0087, 0.0116], ["Si", 0.5241, 0.7332, 0.9915], ["Ge", 0.7214, 0.513, 0.999], ["O", 0.4041, 0.812, 0.6214], ["O", 0.6291, 0.1156, 0.9887], ["Nb", 0.1556, 0.5618, 0.7575], ["O", 0.6301, 0.2075, 0.8249], ["Nb", 0.0847, 0.8343, 0.7165], ["Nb", 0.644, 0.954, 0.925], ["O", 0.0707, 0.9416, 0.9027], ["O", 0.7818, 0.3156, 0.881], ["O", 0.3324, 0.2846, 0.7641], ["O", 0.4465, 0.079, 0.7831], ["Nb", 0.2427, 0.0587, 0.6621], ["Nb", 0.0173, 0.8113, 0.8028], ["O", 0.7563, 0.7584, 0.6735], ["Nb", 0.6504, 0.3309, 0.9211], ["O", 0.2001, 0.481, 0.8074], ["O", 0.1167, 0.6709, 0.7138], ["Nb", 0.7921, 0.5954, 0.6866], ["O", 0.0696, 0.9492, 0.8261], ["O", 0.4181, 0.6027, 0.8255], ["Nb", 0.9376, 0.9624, 0.9364], ["O", 0.2638, 0.4718, 0.8867], ["O", 0.9193, 0.3779, 0.5003], ["Ti", 0.5764, 0.708, 0.4489], ["O", 0.0122, 0.1662, 0.7294], ["O", 0.6597, 0.1465, 0.9066], ["O", 0.685, 0.9713, 0.8406], ["O", 0.1861, 0.8348, 0.7692], ["O", 0.4113, 0.7537, 0.4734], ["O", 0.1212, 0.1319, 0.6303], ["Nb", 0.0209, 0.2925, 0.5357], ["Nb", 0.9244, 0.3253, 0.4491], ["O", 0.7543, 0.6179, 0.8602], ["O", 0.5986, 0.7469, 0.8118], ["O", 0.5673, 0.5908, 0.7488], ["O", 0.773, 0.2844, 0.4314], ["O", 0.6586, 0.8097, 0.8959], ["O", 0.9004, 0.9583, 0.6163], ["O", 0.8991, 0.4263, 0.8289], ["Nb", 0.733, 0.125, 0.8573], ["O", 0.6443, 0.0913, 0.4055], ["O", 0.9702, 0.1035, 0.9588], ["O", 0.8891, 0.1507, 0.8381], ["Nb", 0.3082, 0.9506, 0.7824], ["O", 0.8635, 0.8003, 0.8246], ["Nb", 0.1933, 0.3498, 0.9247], ["O", 0.9167, 0.2715, 0.6616], ["O", 0.9643, 0.471, 0.4243], ["O", 0.5267, 0.2904, 0.9565], ["O", 0.1239, 0.6365, 0.9856], ["O", 0.5653, 0.3157, 0.7522], ["O", 0.5409, 0.8651, 0.4274], ["O", 0.6671, 0.4881, 0.6893], ["O", 0.4301, 0.8359, 0.7641], ["O", 0.521, 0.5688, 0.4248], ["O", 0.1419, 0.4162, 0.641], ["O", 0.0511, 0.3128, 0.9549], ["Ti", 0.3912, 0.8649, 0.938], ["Nb", 0.465, 0.6776, 0.7787], ["O", 0.0863, 0.3085, 0.8764], ["O", 0.1194, 0.7377, 0.8461], ["O", 0.8187, 0.9864, 0.8985], ["Ti", 0.2713, 0.8628, 0.5811], ["O", 0.3511, 0.7592, 0.5488], ["Nb", 0.1841, 0.2405, 0.7467], ["O", 0.7376, 0.4228, 0.9546], ["O", 0.0132, 0.1343, 0.5626], ["O", 0.0889, 0.26, 0.7954], ["O", 0.0601, 0.0021, 0.4177], ["O", 0.3804, 0.3888, 0.4018], ["Nb", 0.363, 0.9109, 0.4529], ["O", 0.1261, 0.4103, 0.7369], ["O", 0.9663, 0.3756, 0.5816], ["Nb", 0.6749, 0.4465, 0.7455], ["O", 0.6255, 0.6302, 0.9819], ["O", 0.2667, 0.4425, 0.9629], ["O", 0.9078, 0.5363, 0.653], ["O", 0.9705, 0.8628, 0.6802], ["Nb", 0.3239, 0.4696, 0.8403], ["O", 0.2989, 0.8159, 0.8977], ["O", 0.0137, 0.2319, 0.4174], ["O", 0.2434, 0.2149, 0.4288], ["O", 0.2294, 0.0031, 0.4725], ["O", 0.3657, 0.9896, 0.5768], ["O", 0.2931, 0.9538, 0.9648], ["O", 0.8013, 0.0472, 0.6929], ["O", 0.8756, 0.8765, 0.3973], ["O", 0.979, 0.82, 0.9645], ["O", 0.488, 0.9844, 0.9113], ["Nb", 0.8754, 0.1987, 0.7061], ["O", 0.1601, 0.14, 0.9948], ["O", 0.5727, 0.8749, 0.5679], ["O", 0.0235, 0.1871, 0.4857], ["O", 0.7931, 0.3125, 0.7334], ["O", 0.5931, 0.434, 0.8848], ["O", 0.4186, 0.036, 0.4203], ["Nb", 0.4839, 0.2357, 0.7913], ["O", 0.2822, 0.2253, 0.9217], ["Nb", 0.0525, 0.0136, 0.5962], ["Nb", 0.7383, 0.46, 0.8486], ["O", 0.6785, 0.4581, 0.8002], ["O", 0.3049, 0.9391, 0.8329], ["O", 0.4113, 0.3262, 0.8312], ["O", 0.6528, 0.9491, 0.6386], ["O", 0.9668, 0.8627, 0.754], ["O", 0.2319, 0.1878, 0.6973], ["O", 0.4041, 0.7225, 0.9638], ["O", 0.2114, 0.9405, 0.6998], ["O", 0.2156, 0.0786, 0.7654], ["Nb", 0.9926, 0.3985, 0.6322], ["O", 0.1658, 0.3394, 0.5318], ["O", 0.4611, 0.9567, 0.4995], ["O", 0.4007, 0.0522, 0.6468], ["O", 0.1271, 0.6251, 0.3996], ["O", 0.1832, 0.9228, 0.6262], ["O", 0.8225, 0.5662, 0.7352], ["Nb", 0.4968, 0.9367, 0.6114], ["O", 0.319, 0.6112, 0.7577], ["O", 0.7199, 0.7106, 0.4254], ["O", 0.1225, 0.91, 0.5608], ["O", 0.775, 0.9528, 0.9652], ["O", 0.0372, 0.64, 0.7838], ["O", 0.6161, 0.7231, 0.4992], ["Nb", 0.4914, 0.8137, 0.5227], ["Nb", 0.708, 0.7942, 0.8457], ["Nb", 0.9945, 0.2881, 0.8359], ["O", 0.5628, 0.8587, 0.9625], ["Nb", 0.8067, 0.918, 0.6587], ["O", 0.2738, 0.8245, 0.4177], ["Nb", 0.1777, 0.8746, 0.8673], ["Nb", 0.1266, 0.1184, 0.4493]]}, "definitions": "The barrier for holes is the channel's valence edge less the insulator's, and that for electrons is the insulator's conduction edge less the channel's. By our own rule, the glass's valence edge passes over one filled level for every 20 anions, which in oxides usually puts it 0.2 to 0.7 eV under the highest, and with nitrogen can put it further. Its conduction edge passes over up to as many empty levels that are spread over fewer than ten atoms.", "run_times": ["r²SCAN and HSE06 on the channel's crystal in our DFT code (8 atoms): 40 s on 16 vCPUs (AMD EPYC).", "melt, quench and vibrations of the glass with PET-MAD, 6 runs (100 atoms): 1,045 to 1,788 s each on 4 vCPUs (Intel Xeon).", "r²SCAN relaxation of the glass in our DFT code, 6 runs (100 atoms): 202 to 709 s each on 16 vCPUs (AMD EPYC, Intel Xeon).", "levels of the glass in our DFT code, once with HSE06 and twice with dielectric-dependent PBE0, 6 runs (100 atoms): 362 to 829 s each on 16 vCPUs (AMD EPYC, Intel Xeon).", "melt and quench of the insulator on the channel with PET-MAD, 10 runs (218 atoms): 491 to 1,138 s each on 16 vCPUs (AMD EPYC, Intel Xeon).", "r²SCAN relaxation of the stack in our DFT code, 10 runs (218 atoms): 275 to 552 s each on 16 vCPUs (AMD EPYC, Intel Xeon)."]}